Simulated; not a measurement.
{"series": "A molecule parts over two of the surface's atoms (the proton's relay: H₂O; the surface: hydroxylated tetragonal SrTiO₃(001), SrO-ended, with 3.3 OH that bridge two Sr and 3.3 lattice OH per nm²; the atoms to which its halves are drawn: Ti and OH)", "what_changes": "the etchant", "about": "These values are gathered from the members' own records, and the series may have further members that aren't given here. A pair of members is compared in the methods that have both. The methods disagree on it if two put it in opposite orders, each by more than any stated margin, and it's otherwise too close to tell if one is within that margin. Signs are counted likewise. A percentage is null where the mean size is within the margin. Agreement between methods doesn't show that they're right.", "quantities": [{"quantity": "the reaction energy, in eV", "methods_and_checks": ["Plane-wave PAW DFT on slabs in the DFT code, with no zero-point terms. A learned potential proposed the structures, r²SCAN+rVV10 converged them, and any other method is a single point on those. This sort of step hasn't been checked against measurements. Where 17 saddles from the same search were set against experiments, mostly for small molecules on silicon and metals, r²SCAN+rVV10's energy from the gas was off by 0.38 eV on average (70% of their mean size), and too low in 16. RPBE has no dispersion term, so can put a state that dispersion binds, as it does a large adsorbed molecule, far too high. The methods' agreement is therefore also counted without it."], "members": [{"member": "HCl", "note": "Its own record lists a doubt. It's to the lowest product found, which is at another bond or site than the path. The path's own product lies 0.65 eV lower in r²SCAN+rVV10, but is clearly another equation's.", "r²SCAN+rVV10": -0.1, "HSE06-D3(BJ)": -0.21, "rev-vdW-DF2": -0.08, "RPBE": -0.19, "ωB97M-V": -0.15}, {"member": "HF", "note": "Its own record lists a doubt. It's to the lowest product found, which is at another bond or site than the path. The path's own product lies 0.38 eV lower in r²SCAN+rVV10, but is clearly another equation's.", "r²SCAN+rVV10": -0.32, "HSE06-D3(BJ)": -0.22, "rev-vdW-DF2": -0.3, "RPBE": -0.55, "ωB97M-V": -0.31}], "agreement": {"margin": 0.03, "all methods but RPBE": {"on_each_member's_sign": {"agree": 2, "disagree": 0}, "on_each_pair's_order": {"agree": 0, "disagree": 0, "too_close_to_tell": 1}}, "all methods": {"on_each_member's_sign": {"agree": 2, "disagree": 0}, "on_each_pair's_order": {"agree": 0, "disagree": 0, "too_close_to_tell": 1}}, "HSE06-D3(BJ) against r²SCAN+rVV10": {"on_each_member's_sign": {"agree": 2, "disagree": 0}, "on_each_pair's_order": {"agree": 0, "disagree": 0, "too_close_to_tell": 1}, "mean_difference": -0.005, "mean_absolute_difference_as_percent_of_the_mean_size": 50.0, "mean_absolute_difference_in_changes_between_members_as_percent_of_their_mean_size": 95.5}, "rev-vdW-DF2 against r²SCAN+rVV10": {"on_each_member's_sign": {"agree": 2, "disagree": 0}, "on_each_pair's_order": {"agree": 1, "disagree": 0}, "mean_difference": 0.02, "mean_absolute_difference_as_percent_of_the_mean_size": 9.5, "mean_absolute_difference_in_changes_between_members_as_percent_of_their_mean_size": 0.0}, "ωB97M-V against r²SCAN+rVV10": {"on_each_member's_sign": {"agree": 2, "disagree": 0}, "on_each_pair's_order": {"agree": 1, "disagree": 0}, "mean_difference": -0.02, "mean_absolute_difference_as_percent_of_the_mean_size": 14.3, "mean_absolute_difference_in_changes_between_members_as_percent_of_their_mean_size": 27.3}, "RPBE against r²SCAN+rVV10": {"on_each_member's_sign": {"agree": 2, "disagree": 0}, "on_each_pair's_order": {"agree": 1, "disagree": 0}, "mean_difference": -0.16, "mean_absolute_difference_as_percent_of_the_mean_size": 76.2, "mean_absolute_difference_in_changes_between_members_as_percent_of_their_mean_size": 63.6}}}]}